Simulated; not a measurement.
{"molecule": "BrF4", "what": "The cross section and rate for the ionisation of bromine tetrafluoride by electrons, with its polarisability, in the gas", "formula": "BrF4", "about": "Each species is calculated as one molecule in vacuum, in its lowest form found. Molecules are chosen to fill series, and some have never been made.", "series": ["The ions of MF4, in the gas", "The ions of BrFₙ, in the gas"], "method": {"structure": "The lowest form found of the neutral, a doublet, from starts that the learned potential OrbMol-v2 proposed. It was relaxed in ωB97X-D3(BJ), in PySCF.", "cross_section": "The binary-encounter-Bethe (BEB) model of Kim and Rudd (Phys. Rev. A 50, 3954), a formula with no fitted constant, on the binding and kinetic energies of Hartree–Fock orbitals from PySCF 2.15.1. Those are in def2-TZVP. The level with the largest share (95%) of the orbital that ωB97X-D3(BJ)'s ion lacks is moved to ωB97M-V's vertical ionisation energy, as is any that lies above that, and the others keep Hartree–Fock's energies, which are often too deep. The rates depend strongly on those levels, so they're rougher than the peak. It's the total over all the ions that a collision gives, but leaves out excitation followed by autoionisation. Orbitals of like energies are listed together. Atoms beyond Ne have that basis uncontracted, and SBKJC core potentials, after Huo and Kim (Chem. Phys. Lett. 319, 576). Ionisation from those cores is left out.", "on_G₀W₀'s_levels": "The same sum, on ωB97X-D3(BJ)'s orbitals in that basis, with their binding energies from PySCF's G₀W₀ (density-fitted, by analytic continuation), and with no level moved. Each estimates a band of the photoelectron spectrum, without spin–orbit coupling, though beyond about 20 eV a real band often breaks up into satellites. Levels that DFT puts deeper than 40 eV only keep DFT's energies, and are marked so. A level's make-up is Löwdin's, in the free atoms' orbitals. Each spin has levels of its own, which only roughly stand for the ion's multiplets.", "dipole_and_polarisability": "ωB97M-V without its VV10 term, in PySCF, with all electrons in x2c-TZVPPall and diffuse functions. The polarisability is the electronic part alone, from the dipole in small static fields."}, "checks_against_measurements": ["On 13 measured peak cross sections of main-group molecules (etchants, CO2 and halides of Si, Ga, Ge and Sn), BEB on Hartree–Fock's levels is off by a mean of 1.54 Å² (20.6%), and it misses the limits that were set beforehand (20% in values, 50% in their differences, and 85% of those with the right sign). Its mean signed error is -9.8%, and its largest is 3.71 Å². Its differences between related molecules are 38% off, and 10 of the 11 that are clearly not zero have the right sign. On those 13, BEB on G₀W₀'s levels is off by 22.7%, and misses the limits too. On 7 more (alcohols, oxides of nitrogen and C2H2), which are too few to judge, the two are off by 12.5% and 20.6%, or 16.1% and 19.5% with a rough value for SiMe4.", "The rates, and the cross sections away from the peak, aren't checked.", "On 240 measured photoelectron bands up to 20 eV, of 50 small closed-shell molecules with no metal (matched in order), G₀W₀ is off by a mean of 0.24 eV (1.6%) and at most 1.0 eV, which passes the limit of 3% that was set beforehand. On 58 measured first bands of closed shells, many with heavy atoms, G₀W₀ is off by a mean of 0.15 eV (1.3%) and at most 0.5 eV, which passes the limit of 3% that was set beforehand. Radicals' aren't checked.", "On 16 measured polarisabilities (of hydrides, halides, three metallocenes and OsO4), ωB97M-V is off by a mean of 0.31 Å³ (3.6%), which passes the limit of 6% that was set beforehand, as do its trends. It had no case like this one, so this counts as unchecked."], "vertical_ionisation_energy_eV": {"ωB97M-V": 12.39, "PBE0-D3(BJ)": 12.37, "r²SCAN-D4": 12.04, "B2GP-PLYP-D3(BJ)": 12.34, "CCSD(T)": 12.13}, "Hartree–Fock_orbitals_[binding_eV,kinetic_eV,electrons]": [[14.6, 71.0, 1, "moved to the ionisation energy"], [14.8, 62.2, 1], [15.6, 70.6, 1], [15.9, 80.7, 1], [17.8, 88.3, 4], [18.8, 86.0, 6], [19.4, 85.8, 3], [20.1, 77.7, 2], [20.3, 62.3, 1], [21.7, 53.9, 1], [21.8, 62.5, 2], [23.0, 68.3, 2], [31.1, 46.5, 1], [32.4, 46.9, 1], [43.4, 103.3, 3], [44.4, 105.6, 3], [45.1, 84.4, 1], [46.0, 86.9, 1], [716.9, 1013.5, 8]], "BEB_cross_section_Å²": {"15 eV": 0.0664, "20 eV": 0.526, "30 eV": 2.51, "50 eV": 4.95, "70 eV": 6.08, "100 eV": 6.66, "200 eV": 6.24, "500 eV": 4.17, "1000 eV": 2.67}, "its_peak": {"eV": 119, "Å²": 6.72}, "BEB_rate_coefficient_for_Maxwellian_electrons_m³_per_s": {"kT = 2 eV": {"value": 1.4e-17, "with_the_methods'_highest_and_lowest_ionisation_energies": [1.4e-17, 1.5e-17]}, "kT = 3 eV": {"value": 2.2e-16, "with_the_methods'_highest_and_lowest_ionisation_energies": [2.2e-16, 2.3e-16]}, "kT = 5 eV": {"value": 2.7e-15, "with_the_methods'_highest_and_lowest_ionisation_energies": [2.7e-15, 2.7e-15]}, "kT = 10 eV": {"value": 2.4e-14, "with_the_methods'_highest_and_lowest_ionisation_energies": [2.4e-14, 2.4e-14]}}, "on_G₀W₀'s_levels": {"G₀W₀_levels_[binding_eV,kinetic_eV,electrons,make-up]": [[12.5, 76.1, 1, "58% F 2p, 33% Br 4p"], [13.7, 78.0, 1, "72% F 2p"], [14.0, 79.9, 1, "74% F 2p"], [15.0, 92.7, 3, "100% F 2p"], [15.4, 87.2, 2, "99% F 2p"], [15.9, 86.7, 6, "99% F 2p"], [16.4, 85.6, 3, "99% F 2p"], [17.1, 76.2, 2, "98% F 2p"], [18.0, 50.4, 1, "56% F 2p, 43% Br 4p"], [18.9, 44.8, 1, "52% Br 4p, 46% F 2p"], [19.9, 65.1, 4, "64% F 2p, 26% Br 4p"], [27.6, 55.2, 1, "55% Br 4s, 28% F 2s"], [28.3, 56.0, 1, "55% Br 4s, 30% F 2s"], [37.0, 105.6, 4, "92% F 2s"], [37.7, 102.1, 2, "86% F 2s"], [38.8, 77.0, 2, "70% F 2s, 25% Br 4s"], [674.9, 1012.9, 8, "100% F 1s", "DFT's"]], "BEB_cross_section_Å²": {"15 eV": 0.0973, "20 eV": 1.21, "30 eV": 3.76, "50 eV": 6.57, "70 eV": 7.77, "100 eV": 8.3, "200 eV": 7.56, "500 eV": 4.97, "1000 eV": 3.15}, "its_peak": {"eV": 110, "Å²": 8.32}, "BEB_rate_coefficient_for_Maxwellian_electrons_m³_per_s": {"kT = 2 eV": 2.7e-17, "kT = 3 eV": 4.2e-16, "kT = 5 eV": 4.6e-15, "kT = 10 eV": 3.6e-14}, "agreement": "Its first level, at 12.47 eV, is 1% above ωB97M-V's vertical ionisation energy. Its peak is 24% above that on Hartree–Fock's levels, and its rate at kT = 3 eV is 92% above theirs."}, "in_ωB97M-V": {"dipole_moment_D": 1.1, "mean_polarisability_Å³": 5.74}, "atoms_in_ωB97X-D3(BJ)_Å": "Br 0.000 0.000 0.000; F -0.275 -1.689 -0.532; F 0.735 1.620 0.220; F 1.107 -0.626 1.263; F -0.654 0.557 -1.573", "run_times": ["ωB97X-D3(BJ) relaxations of a neutral species, with its vibrations, and its single points in four functionals and with spin–orbit coupling, and its ions at that structure, its Hartree–Fock orbitals and its dipole in small fields, in PySCF (5 atoms): 467 s on 4 vCPUs (AMD EPYC).", "ωB97X-D3(BJ) single points of a neutral and its cation, with the neutral's Hartree–Fock orbitals and G0W0 levels, in PySCF (5 atoms): 59 s on 4 vCPUs (AMD EPYC)."]}